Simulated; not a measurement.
{"formula": "Eu(NO3)(OH)2", "space_group": "P2_1", "property": "Mössbauer parameters", "of": {"nucleus": "151Eu"}, "method": {"name": "r²SCAN+rVV10", "program": "dft", "known_error": "In our tests its isomer shifts missed 26 measured ones by 1.3 mm/s on average, of a range of 14."}, "notes": ["The parameters are for atoms at rest. Velocities are for the γ ray of 21.54 keV. The coupling is eQVzz, for the ground level's tabulated quadrupole moment Q of +903 mb (Stone, IAEA, INDC(NDS)-0833, 2021).", "The isomer shift is against EuF₃, from the density at the nucleus by a straight line that is fitted to the measured shifts of 26 sites. It spreads the shifts of Eu(II) about half as widely again as they are measured. For Eu(III) it has held only in oxides and a fluoride. Beside Cl and Br, r²SCAN left that ion partly divalent, and its shift 4 mm/s too low. We haven't compared this nucleus's calculated couplings with measured ones.", "Spin–orbit coupling is left out, which can move the gradients at and beside Eu. In our tests it moved some heavy elements' by next to nothing, and Bi's in Bi₂Se₃ by over half.", "The gradients are those of the magnetic state, whose order, uneven filling of the orbitals or slight distortion can give a site a gradient or an asymmetry that the structure's symmetry forbids.", "The line was fitted to shifts from −13.6 to +0.8 mm/s, so one outside that range may be further off.", "The remaining notes are on the crystal's structure and ground state.", "r²SCAN puts Eu's filled 4f levels too high, which narrows the gap of a compound of divalent Eu or closes it, and its volume can be 5% too small. It also binds trivalent Eu too weakly, by about 0.6 eV for each Eu atom beyond its usual error, in our test against measurement.", "Beside the open 4f shell of trivalent Ce, Eu or Yb, the gap in r²SCAN+rVV10 usually opens at the 4f levels, and was 4 to 8 times too narrow in our tests on five oxides.", "r²SCAN+rVV10 can choose the wrong magnetic order, or give one to a crystal that really has none."], "caution": "The crystal's structure or ground state is in some doubt; see the notes after the results.", "values": {"sites": {"Eu": {"isomer_shift_mm_per_s": 1.4, "quadrupole_coupling_mm_per_s": null}}}, "structure": {"cell": {"a": 6.224, "b": 3.759, "c": 7.63, "beta": 97.96}, "sites": [["Eu", "2a", 0.2318, 0, 0.4044], ["N", "2a", 0.2818, 0.3843, 0.0643], ["H", "2a", 0.1048, -0.0038, 0.7684], ["H", "2a", 0.3352, 0.4786, 0.6888], ["O", "2a", 0.028, 0.0041, 0.6488], ["O", "2a", 0.1576, 0.1222, 0.0679], ["O", "2a", 0.3161, 0.5226, 0.9261], ["O", "2a", 0.3736, 0.5013, 0.213], ["O", "2a", 0.3748, 0.4939, 0.5706]], "relaxed_in": "r²SCAN+rVV10", "starting_structure": "a guess, made by putting other elements into another crystal's structure, and relaxing or resizing it with learned potentials"}, "ground_state": {"method": "r²SCAN+rVV10", "program": "dft", "energy_above_hull_meV_per_atom": 0, "magnetic_order": "antiferromagnetic", "kind_of_order_is_decided_in_this_method": false}, "notes_on_the_results": {"notes": ["At Eu the calculation gives a quadrupole coupling eQVzz of +10.31 mm/s, from Vzz = +8.20 at 46° to its shortest bond (to O) and η = 0.77, with Vzz in 10²¹ V/m².", "No quadrupole coupling is given as a value, since the f shell isn't half full, and this calculation can't be relied on for which of its orbitals are filled.", "No hyperfine field is given, since in our tests at Eu and Gd its contact part was 3 to 8 times the whole measured field.", "The remaining notes are on the crystal's structure and ground state.", "Its Eu has a moment of about 6 μB, which marks it as trivalent, or nearly so. The real trivalent ion has no moment in its ground state, since its orbital moment, which is left out here, cancels its spin. r²SCAN+rVV10 also puts its one empty majority-spin 4f level at or just above the Fermi level, which closes any real gap or makes it far too narrow.", "The magnetic order is undecided, since the lowest states are too close to rank with confidence.", "The gap depends on the order: in r²SCAN+rVV10 and on the same k-points, another state, with a net moment of 6.0 μB per formula unit, has a gap that is 0.11 eV narrower."]}, "run_times": {"this_property": ["r²SCAN+rVV10 single point with electric field gradients (36 atoms, 112 k-points, spin-polarised): 2.8 min on 16 vCPUs (Intel Xeon)."]}}